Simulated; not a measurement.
{"formula": "FePd", "space_group": "P4/mmm", "property": "orbital make-up of the electronic states", "method": {"name": "r²SCAN, with Löwdin's projections of the states", "program": "our DFT code", "known_error": "In our tests on 61 crystals, our DFT code and VASP agreed within 0.05 eV on a centre and 1 point on a share nine times in ten, but another choice of orbitals often changes a share by 10 to 60% of itself, and typically moves a centre by 0.1 eV, or by 0.3 for an early metal's d and 0.7 for a metal's p."}, "notes": ["Our DFT code projects the states on free atoms' orbitals, made orthogonal by Löwdin's method, and our own script averages over energy, so counts and shares are approximate.", "A shell's centre is the mean energy of the middle 80% of its filled states, over all its element's atoms, and its marks are the means around their 10% and 90% points. Its count includes its share of the bonds, so a formally empty shell has one too.", "Energies are from the Fermi level, and states are counted down to −12 eV. A shell may have gaps between its marks, so its centre is a mean and needn't be a level. Weight in a distant band can pull a mark far out, and the centre too.", "Densities of states are of both spins, and are converged to about 5%, except beside narrow peaks and in dips. Those at the Fermi level are averaged over about 0.1 eV, so beside a steep edge they take in its tail.", "The rest of the states lies in shells that aren't named, such as most elements' outer s, or in no orbital, as between the atoms. Most metals' empty p shells aren't projected on, so their neighbours' counts and shares take in part of that weight.", "The remaining notes are on the crystal's structure and ground state.", "r²SCAN puts the magnetic metals Cr, Fe and Co too low in energy beside many of their compounds, so one that has been made can seem unstable, most of all where that element is among its competing phases.", "r²SCAN can give a metal moments that are too large, or that the real one lacks, and can choose the wrong order."], "structure": {"cell": {"a": 2.706, "c": 3.738}, "sites": [["Fe", "1a", 0, 0, 0], ["Pd", "1d", 0.5, 0.5, 0.5]], "relaxed_in": "r²SCAN", "starting_structure": "a calculated one from the Materials Project"}, "values": {"filled_shells": {"Fe 3d": {"electrons_per_atom": 6.5, "centre_eV": -3.19, "lower_mark_eV": -5.2, "upper_mark_eV": -0.7}, "Pd 4d": {"electrons_per_atom": 9.3, "centre_eV": -3.51, "lower_mark_eV": -5.5, "upper_mark_eV": -1.6}}, "states_at_the_fermi_level_per_eV_per_atom": 0.61, "mean_states_per_eV_per_atom_in_ranges_from_the_fermi_level": {"−1.5 to 0 eV": 0.78, "−0.3 to 0 eV": 0.67, "0 to 0.3 eV": 0.58, "0 to 1.5 eV": 0.84}, "shares_at_the_fermi_level_percent": {"Fe 3d": 65, "Pd 4d": 14, "the rest": 21}, "states_at_the_fermi_level_per_eV_per_atom_of_its_element": {"Fe 3d": 0.79, "Pd 4d": 0.17}}, "ground_state": {"method": "r²SCAN", "program": "our DFT code", "energy_above_hull_meV_per_atom": 3, "magnetic_order": "ferromagnetic"}, "notes_on_the_results": {"notes": ["Within 1.5 eV of the Fermi level the density of states, per eV and atom and averaged over about 0.1 eV, is highest (1.43) at the lower end of that range. Within 1.5 eV of the Fermi level it is lowest (0.54) at +0.60 eV."]}, "run_times": {"this_property": ["Our DFT code, r²SCAN single point with density of states (2 atoms, 1,690 k-points, 10,368-point k-mesh for the density of states, spin-polarised): 17 s on 4 vCPUs (AMD EPYC)."]}}